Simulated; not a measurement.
{"formula": "BiSeI", "space_group": "Pnma", "property": "relaxed structure and ground state", "method": {"name": "optB86b-vdW", "program": "VASP 6.6.1", "in_general": "The crystal is relaxed with density functional theory in VASP, a plane-wave PAW code, using optB86b-vdW, a nonlocal van der Waals functional, with spin. DFT starts from a learned potential's guess (PET-MAD or PET-OMat) where that lies near the starting structure, and from the starting structure too where the guess goes far. A few collinear magnetic orders are tried wherever a moment survives, and the relaxation keeps the starting symmetry unless such an order lowers it. All this is at 0 K, for perfectly ordered crystals, without zero-point energy, spin–orbit coupling or a Hubbard U. VASP gives the energies, forces and stresses, and our own optimiser moves the atoms and the cell, with the stress corrected for the finite cutoff.", "caveats": ["Spin–orbit coupling, which is left out, may narrow or close this gap. In our tests on 266 insulators with bismuth, pooled over methods from PBE and r²SCAN to hybrids and G₀W₀, it took 0.45 eV off the gap in the median, and up to 1.7."]}, "structure": {"cell": {"a": 8.73, "b": 4.223, "c": 10.664}, "sites": [["Bi", "4c", 0.1308, 0.25, 0.128], ["Se", "4c", 0.3289, 0.25, 0.4484], ["I", "4c", 0.0162, 0.25, 0.6727]], "relaxed_in": "optB86b-vdW", "starting_structure": "a measured one from the Crystallography Open Database", "before_relaxation": {"space_group": "Pnma", "cell": {"a": 8.697, "b": 4.221, "c": 10.574}, "sites": [["Bi", "4c", 0.1285, 0.25, 0.1275], ["Se", "4c", 0.3306, 0.25, 0.4485], ["I", "4c", 0.0149, 0.25, 0.6718]]}}, "values": {"volume_Å3_per_atom": 32.76, "density_g_per_cm3": 7.01, "formation_energy_eV_per_atom": -0.426, "band_gap_eV": 1.41, "least_direct_gap_eV": 1.44, "magnetic_order": "none"}, "measured": ["Measured at an unlisted temperature: a = 8.697 Å, b = 4.221 Å and c = 10.574 Å (Braun and DiSalvo, Acta Crystallographica C, 2000; COD 2010577). The relaxed volume is 1.3% larger. In the measured cell, the relaxed fractional coordinates put every atom within 0.03 Å of its measured place."], "notes_on_the_results": {"notes": ["Relaxed BiSeI: space group Pnma, 12 atoms in the primitive cell, 32.76 Å³ per atom, 7.01 g/cm³", "Neighbours: Bi has 3 Se (1 at 2.76 and 2 at 2.87 Å) and 4 I (2 at 3.26 and 2 at 3.77 Å) [1 more Se at 3.83 Å]. Se has 3 Bi (1 at 2.76 and 2 at 2.87 Å). I has 4 Bi (2 at 3.26 and 2 at 3.77 Å, the nearest two 81° apart).", "The strongest bonds, judged by their lengths, form chains, and the shortest contact between those is Se–I at 3.63 Å.", "Formation energy: −0.426 eV per atom, from rhombohedral Bi (space group R-3m), trigonal Se (space group P3_121) and solid I₂ (space group Cmce).", "Magnetism: no moments survive from a start with parallel spins.", "Band gap (optB86b-vdW): 1.41 eV, indirect, from a point near k = (0.01, 0, 0.43) to a point near k = (0.31, 0, 0.39). At their nearest, the two edges' k-points lie 0.22 Å⁻¹ apart. The least direct gap is 1.44 eV, at a point near k = (0.29, 0, 0.36). Spin–orbit coupling, which is left out, may narrow or close this gap. In our tests on 266 insulators with bismuth, pooled over methods from PBE and r²SCAN to hybrids and G₀W₀, it took 0.45 eV off the gap in the median, and up to 1.7. Here k is in the reciprocal axes of the conventional cell."]}, "run_times": {"this_calculation": ["VASP, optB86b-vdW single point (12 atoms, 12 k-points, spin-polarised, light settings): 91 s on 16 vCPUs (AMD EPYC).", "The learned potential PET-OMat, finite-difference Hessian to precondition DFT's relaxation, 2 runs (12 atoms): 8 to 9 s each on 4 vCPUs (AMD EPYC).", "VASP, optB86b-vdW relaxation, 2 runs (12 atoms): 4.4 min (60 k-points, 3 steps) and 5.3 min (12 k-points, 7 steps) on 16 vCPUs.", "VASP, optB86b-vdW single point with band energies (12 atoms, 36 k-points, bands at 171 k-points): 7.2 min on 16 vCPUs (AMD EPYC).", "Together these used 4.9 vCPU-hours."]}}